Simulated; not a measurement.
{"material": "amorphous SiO₂/largely crystalline HfO₂ with an oxide layer of 50% Bi and 50% Rb", "family": "dipole layers between amorphous silica and largely crystalline hafnia", "design": {"dopant": "Rb", "codopant": "Bi", "share": 50}, "added_cations_1e14_per_cm2": {"Bi": 3.63, "Rb": 3.63}, "method": "Learned potentials made this structure. NEP89 quenched the two films, and PET-MAD relaxed them, and then, with every mass set to 25 u, melted the middle of the stack at 5000 K, held it at 3200 K for 4.5 ps, cooled it to 1400 K in 9 ps and then to 100 K, and relaxed it. r²SCAN at 500 eV (PAW, Γ point, dipole correction) then relaxed it for up to 12 steps, towards 0.12 eV/Å. Atoms tagged 0 stayed where the potentials put them, and those tagged 2 moved as one body. The undoped stacks' and crystalline oxides' values were calculated beforehand in the DFT code, with the same PAW files. A threshold shift is the vacuum step of a blank, which is the same stack with a layer of HfO₂, less this stack's.", "check_against_measurements": "This method missed its check: for six elements, differences between mean shifts were 0.32 V off, where 0.25 was allowed and predicting no change gives 0.44. That supports a large change's direction, and not its size. The other quantities are unchecked. No measured shift was compared for Bi. No measured shift was compared for Rb.", "limits": "There is no silicon channel, gate metal or fixed charge, and the layer was put at the interface by hand. The potentials have no explicit long-range electrostatics. PET-MAD's energies favour large dipoles more than r²SCAN's do, so it probably exaggerates differences between layers. The slab's free faces can set its gap. The melt's height is fixed by an assumed volume for each oxide, which the added thickness mostly repeats.", "note": "This is one small glass. Its step scatters from glass to glass by 0.6 to 1.2 V, depending on the layer, so only the mean of many is a prediction. A state's shares are as the DFT code divides it among the atoms, and another division would give other shares.", "zero_of_the_shifts": "The blank only adds HfO₂ to HfO₂, which should shift nothing, yet its vacuum step lies 0.26 ± 0.05 V from that of the stack with no layer, for an unknown cause. So the zero of these shifts is unsure by about that much, and those from the blank were mostly more negative than the measured ones.", "threshold_shift_of_all_cells_V": {"mean": -1.422, "standard_error": 0.084, "cells": 125, "mean_from_the_stack_with_no_layer": -1.171}, "r2SCAN": {"vacuum_step_hafnia_less_silica_eV": 0.32, "slab_gap_eV": 3.546, "highest_filled_state_shares": {"O": 0.81, "Si": 0.0, "Hf": 0.04, "Rb": 0.0, "Bi": 0.15}, "lowest_empty_state_shares": {"O": 0.47, "Si": 0.0, "Hf": 0.3, "Rb": 0.01, "Bi": 0.21}, "threshold_shift_V": -1.336, "largest_force_left_eV_per_angstrom": 0.087, "dopants": {"Bi": {"effective_coordination_number": 3.68, "oxygen_bond_angstrom": 2.202, "share_of_its_oxygens_on_Si": 0.13, "share_of_its_oxygens_on_Hf": 0.87}, "Rb": {"effective_coordination_number": 8.04, "oxygen_bond_angstrom": 3.031, "share_of_its_oxygens_on_Si": 0.69, "share_of_its_oxygens_on_Hf": 0.42}}, "Si_O_Si_bridges": 46, "oxygens_on_one_Si": 5, "O_O_bonds": 0}, "structure_from_the_learned_potentials": {"cell_angstrom": [10.5, 10.5, 30.0], "elements": "O Si O O O Si Si Si Si O O Si O O O O Si O O O O O O Si O Si O O O O O Si O O O O Si O O Si O O Si O Si Si O O O Si Si Si Si O Si Si O Si O O O Si Si O O O O O O O O O O Hf O O O Hf Hf Hf O O O Hf O O O O Hf Hf Hf Hf O Hf Hf O O O O O Hf Hf O O O Hf Hf Hf O O O O O O O Hf O O O O O O O Hf O O Hf Hf Hf O O Hf O O O O Hf O O O O O O Hf O Rb O Rb O O O O Bi Bi O Bi Rb O Rb Bi", "tags": "1001110111111100000110001101011101111010101110000101000111010000011100012222111221212111111121221122212122212222111211122112121221112211221122121111111111111111", "positions_angstrom": [[4.376, 9.573, 12.223], [4.524, 10.298, 6.088], [1.972, 4.996, 6.634], [3.336, 0.081, 10.083], [1.695, 5.011, 10.741], [3.779, 3.053, 12.746], [3.104, 3.962, 7.204], [0.261, 5.143, 11.491], [5.711, 9.094, 11.426], [0.83, 8.493, 10.658], [9.801, 3.823, 11.482], [0.639, 9.096, 12.191], [3.614, 1.457, 12.514], [7.372, 3.287, 10.816], [4.598, 0.019, 7.726], [3.506, 0.895, 5.425], [0.924, 6.164, 7.099], [7.426, 4.479, 6.481], [9.435, 8.549, 8.798], [1.3, 4.983, 15.603], [6.988, 10.005, 11.859], [1.912, 10.171, 7.03], [0.801, 6.593, 8.668], [9.848, 1.529, 6.432], [0.545, 5.326, 13.088], [6.334, 4.279, 14.107], [3.828, 8.836, 5.864], [2.389, 7.065, 17.548], [4.62, 3.964, 6.537], [2.499, 3.649, 13.559], [4.251, 6.06, 10.66], [10.452, 7.533, 9.693], [3.237, 8.404, 8.382], [5.084, 3.158, 13.7], [6.648, 3.458, 15.624], [5.789, 5.154, 12.646], [3.217, 0.126, 11.711], [7.57, 10.186, 7.681], [7.841, 3.868, 13.388], [2.565, 8.672, 6.908], [9.575, 9.645, 12.234], [9.697, 3.078, 6.839], [8.424, 3.157, 12.054], [6.001, 7.613, 11.964], [5.723, 6.104, 11.399], [2.15, 1.126, 6.308], [9.974, 0.565, 7.745], [9.91, 5.659, 6.715], [6.497, 2.114, 7.068], [3.249, 4.809, 10.275], [7.138, 0.727, 6.498], [8.481, 0.135, 11.584], [8.919, 4.444, 7.187], [8.658, 4.427, 8.805], [4.135, 9.626, 9.011], [7.314, 4.445, 9.695], [5.434, 9.086, 9.833], [1.082, 4.213, 14.209], [6.092, 4.233, 8.683], [1.721, 10.313, 12.195], [2.488, 2.455, 7.204], [8.942, 10.105, 8.563], [6.124, 3.7, 7.14], [1.508, 7.546, 6.425], [8.492, 1.073, 5.653], [6.984, 5.863, 10.4], [8.701, 0.291, 10.005], [9.921, 6.399, 10.808], [3.309, 4.565, 8.669], [6.03, 0.002, 5.552], [0.724, 1.404, 5.575], [3.814, 3.611, 11.216], [3.587, 2.778, 22.757], [5.337, 3.894, 23.039], [0.09, 5.304, 22.557], [5.33, 5.265, 24.508], [3.45, 5.138, 19.285], [8.38, 0.706, 20.451], [6.978, 4.279, 20.064], [7.09, 1.311, 24.148], [7.087, 0.055, 22.566], [0.175, 2.048, 17.361], [1.836, 0.015, 24.52], [3.976, 3.018, 19.646], [7.084, 8.028, 22.749], [5.259, 3.754, 21.008], [4.218, 8.369, 19.805], [2.737, 9.999, 18.242], [2.31, 5.084, 17.45], [3.279, 10.302, 20.063], [0.079, 5.315, 20.438], [0.982, 2.606, 19.229], [3.575, 5.305, 22.557], [9.749, 0.236, 17.529], [8.84, 3.893, 23.041], [8.834, 5.268, 24.508], [5.777, 6.229, 20.38], [4.872, 1.097, 19.577], [8.842, 0.016, 24.518], [5.337, 0.016, 24.521], [5.334, 9.146, 23.048], [3.663, 6.553, 20.578], [3.584, 0.054, 22.564], [2.988, 8.83, 15.622], [0.089, 2.778, 22.759], [3.58, 6.556, 24.142], [1.837, 3.896, 23.045], [0.095, 8.406, 20.161], [0.089, 0.056, 22.56], [0.083, 8.03, 22.752], [5.341, 2.458, 24.568], [1.829, 7.708, 24.572], [8.894, 4.151, 20.879], [6.326, 5.716, 14.952], [2.456, 1.625, 20.205], [3.588, 1.309, 24.148], [7.407, 2.3, 19.791], [9.368, 6.829, 20.012], [8.376, 1.2, 16.298], [1.84, 2.458, 24.575], [5.335, 7.706, 24.57], [7.402, 5.4, 18.372], [5.544, 3.6, 18.424], [7.082, 6.559, 24.137], [0.184, 10.076, 15.9], [7.08, 5.304, 22.553], [3.908, 8.564, 17.419], [8.835, 9.146, 23.044], [0.089, 1.307, 24.148], [1.549, 3.863, 20.872], [2.624, 3.025, 18.066], [5.818, 5.035, 16.875], [7.091, 2.779, 22.754], [8.83, 7.708, 24.569], [7.876, 10.42, 18.696], [1.556, 6.791, 20.518], [1.833, 9.146, 23.045], [3.582, 8.029, 22.758], [1.754, 9.342, 20.964], [3.951, 4.857, 16.375], [1.834, 5.266, 24.519], [8.838, 2.459, 24.575], [8.91, 9.287, 20.958], [0.083, 6.56, 24.142], [0.031, 2.997, 14.41], [3.674, 6.648, 14.039], [10.353, 8.971, 18.331], [6.185, 0.623, 14.465], [0.488, 4.547, 18.585], [5.35, 9.914, 17.029], [0.846, 8.134, 13.426], [8.551, 1.56, 12.333], [0.998, 8.178, 15.773], [6.251, 1.181, 17.864], [5.429, 7.037, 17.488], [9.17, 3.135, 16.108], [2.454, 1.226, 15.786], [10.117, 1.078, 19.643], [8.489, 7.021, 13.525], [6.915, 7.407, 19.066]]}, "structure_after_r2SCAN": {"cell_angstrom": [10.5, 10.5, 30.0], "elements": "O Si O O O Si Si Si Si O O Si O O O O Si O O O O O O Si O Si O O O O O Si O O O O Si O O Si O O Si O Si Si O O O Si Si Si Si O Si Si O Si O O O Si Si O O O O O O O O O O Hf O O O Hf Hf Hf O O O Hf O O O O Hf Hf Hf Hf O Hf Hf O O O O O Hf Hf O O O Hf Hf Hf O O O O O O O Hf O O O O O O O Hf O O Hf Hf Hf O O Hf O O O O Hf O O O O O O Hf O Rb O Rb O O O O Bi Bi O Bi Rb O Rb Bi", "tags": "1001110111111100000110001101011101111010101110000101000111010000011100012222111221212111111121221122212122212222111211122112121221112211221122121111111111111111", "positions_angstrom": [[4.393, 9.622, 12.2], [4.524, 10.298, 6.088], [1.972, 4.996, 6.634], [3.325, 0.085, 10.061], [1.688, 5.053, 10.692], [3.772, 3.095, 12.684], [3.104, 3.962, 7.204], [0.246, 5.165, 11.427], [5.724, 9.125, 11.414], [0.853, 8.5, 10.622], [9.822, 3.822, 11.39], [0.648, 9.093, 12.159], [3.574, 1.501, 12.465], [7.372, 3.306, 10.794], [4.598, 0.019, 7.726], [3.506, 0.895, 5.425], [0.924, 6.164, 7.099], [7.426, 4.479, 6.481], [9.435, 8.549, 8.798], [1.246, 5.064, 15.479], [7.006, 10.028, 11.829], [1.912, 10.171, 7.03], [0.801, 6.593, 8.668], [9.848, 1.529, 6.432], [0.509, 5.378, 13.006], [6.334, 4.334, 14.006], [3.828, 8.836, 5.864], [2.384, 7.186, 17.401], [4.62, 3.964, 6.537], [2.496, 3.73, 13.464], [4.238, 6.114, 10.617], [10.454, 7.544, 9.682], [3.237, 8.404, 8.382], [5.086, 3.193, 13.613], [6.623, 3.556, 15.517], [5.784, 5.148, 12.531], [3.21, 0.149, 11.694], [7.57, 10.186, 7.681], [7.865, 3.922, 13.316], [2.565, 8.672, 6.908], [9.589, 9.651, 12.184], [9.697, 3.078, 6.839], [8.454, 3.18, 12.009], [5.998, 7.639, 11.937], [5.723, 6.147, 11.336], [2.15, 1.126, 6.308], [9.974, 0.565, 7.745], [9.91, 5.659, 6.715], [6.497, 2.114, 7.068], [3.245, 4.85, 10.258], [7.138, 0.727, 6.498], [8.5, 0.154, 11.565], [8.919, 4.444, 7.187], [8.658, 4.427, 8.805], [4.135, 9.626, 9.011], [7.312, 4.469, 9.688], [5.443, 9.102, 9.818], [1.069, 4.27, 14.102], [6.092, 4.233, 8.683], [1.724, 10.313, 12.176], [2.488, 2.455, 7.204], [8.942, 10.105, 8.563], [6.124, 3.7, 7.14], [1.508, 7.546, 6.425], [8.492, 1.073, 5.653], [6.983, 5.915, 10.33], [8.7, 0.315, 9.983], [9.889, 6.417, 10.764], [3.309, 4.565, 8.669], [6.03, 0.002, 5.552], [0.724, 1.404, 5.575], [3.817, 3.631, 11.149], [3.576, 2.905, 22.489], [5.326, 4.022, 22.771], [0.079, 5.432, 22.289], [5.319, 5.393, 24.24], [3.446, 5.251, 19.084], [8.344, 0.823, 20.216], [6.971, 4.401, 19.826], [7.079, 1.439, 23.88], [7.076, 0.182, 22.298], [0.185, 2.138, 17.134], [1.825, 0.142, 24.252], [3.944, 3.138, 19.451], [7.073, 8.156, 22.481], [5.271, 3.863, 20.76], [4.234, 8.512, 19.587], [2.746, 10.15, 18.016], [2.307, 5.195, 17.281], [3.285, 10.422, 19.847], [0.058, 5.441, 20.178], [0.966, 2.7, 19.021], [3.564, 5.433, 22.289], [9.721, 0.354, 17.298], [8.83, 4.02, 22.773], [8.823, 5.395, 24.24], [5.744, 6.347, 20.138], [4.88, 1.22, 19.374], [8.831, 0.143, 24.25], [5.326, 0.143, 24.253], [5.324, 9.273, 22.78], [3.642, 6.683, 20.364], [3.573, 0.181, 22.296], [2.922, 8.921, 15.446], [0.078, 2.906, 22.491], [3.57, 6.684, 23.874], [1.826, 4.023, 22.777], [0.087, 8.528, 19.92], [0.078, 0.183, 22.292], [0.072, 8.157, 22.484], [5.33, 2.586, 24.3], [1.818, 7.836, 24.304], [8.887, 4.27, 20.619], [6.341, 5.805, 14.791], [2.44, 1.732, 19.986], [3.577, 1.436, 23.88], [7.428, 2.43, 19.482], [9.37, 6.954, 19.715], [8.363, 1.337, 16.088], [1.829, 2.585, 24.307], [5.324, 7.833, 24.302], [7.39, 5.541, 18.147], [5.51, 3.725, 18.213], [7.071, 6.686, 23.869], [0.117, 10.178, 15.655], [7.069, 5.432, 22.285], [3.9, 8.702, 17.206], [8.824, 9.274, 22.776], [0.078, 1.434, 23.88], [1.553, 3.986, 20.608], [2.609, 3.144, 17.861], [5.784, 5.163, 16.705], [7.08, 2.906, 22.486], [8.82, 7.835, 24.301], [7.852, 10.528, 18.458], [1.54, 6.913, 20.279], [1.822, 9.274, 22.777], [3.572, 8.156, 22.49], [1.746, 9.461, 20.698], [3.922, 4.995, 16.161], [1.823, 5.394, 24.251], [8.827, 2.586, 24.307], [8.896, 9.406, 20.684], [0.072, 6.687, 23.874], [0.033, 3.044, 14.272], [3.616, 6.746, 13.888], [10.393, 9.076, 18.066], [6.224, 0.726, 14.343], [0.454, 4.635, 18.343], [5.346, 10.029, 16.787], [0.843, 8.101, 13.36], [8.575, 1.584, 12.298], [0.944, 8.268, 15.74], [6.23, 1.328, 17.652], [5.422, 7.18, 17.271], [9.184, 3.259, 15.959], [2.449, 1.301, 15.58], [10.085, 1.183, 19.406], [8.516, 7.081, 13.585], [6.888, 7.547, 18.86]]}, "run_times": ["melt and quench of 2 cells with the learned potential PET-MAD, 64 runs (160 atoms): 1,852 to 6,949 s each on 4 vCPUs (AMD EPYC, Intel Xeon).", "r²SCAN relaxation, 125 runs (160 atoms): 99 to 931 s each on 16 vCPUs (AMD EPYC, Intel Xeon).", "HSE06 single point, 3 runs (160 atoms): 389 to 431 s each on 16 vCPUs (AMD EPYC)."]}